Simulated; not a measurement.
{"formula": "Pb7O4(BO3)Br3", "space_group": "C2/c", "property": "relaxed structure and ground state", "method": {"name": "vdW-DF3-opt2", "program": "VASP 6.6.1", "in_general": "The crystal is relaxed with density functional theory in VASP, a plane-wave PAW code, using vdW-DF3-opt2, a nonlocal van der Waals functional, with spin. DFT starts from a learned potential's guess (PET-MAD or PET-OMat) where that lies near the starting structure, and from the starting structure too where the guess goes far. A few collinear magnetic orders are tried wherever a moment survives, and the relaxation keeps the starting symmetry unless such an order lowers it. All this is at 0 K, for perfectly ordered crystals, without zero-point energy, spin–orbit coupling or a Hubbard U. VASP gives the energies, forces and stresses, and our own optimiser moves the atoms and the cell, with the stress corrected for the finite cutoff.", "caveats": ["Spin–orbit coupling, which is left out, may narrow this gap. In our tests on 186 insulators with lead, pooled over methods from PBE and r²SCAN to hybrids and G₀W₀, it took 0.3 eV off the gap in the median, and up to 1.4."]}, "values": {"volume_Å3_per_atom": 21.45, "density_g_per_cm3": 7.8, "formation_energy_eV_per_atom": -1.402, "band_gap_eV": 1.76, "least_direct_gap_eV": 1.8, "magnetic_order": "none"}, "structure": {"cell": {"a": 16.238, "b": 8.978, "c": 21.345, "beta": 97.07}, "sites": [["Pb", "8f", 0.0327, 0.1529, 0.9467], ["Pb", "8f", 0.0372, 0.2396, 0.115], ["Pb", "8f", 0.113, 0.4609, 0.5145], ["Pb", "8f", 0.1142, 0.3645, 0.6835], ["Pb", "8f", 0.1404, 0.2338, 0.2828], ["Pb", "8f", 0.1909, 0.0643, 0.5763], ["Pb", "8f", 0.2295, 0.166, 0.855], ["B", "8f", 0.2178, 0.0013, 0.7147], ["O", "8f", 0.0151, 0.347, 0.0187], ["O", "8f", 0.0649, 0.0455, 0.0498], ["O", "8f", 0.1025, 0.2603, 0.588], ["O", "8f", 0.1415, 0.4233, 0.124], ["O", "8f", 0.19, 0.11, 0.1724], ["O", "8f", 0.2307, 0.0341, 0.2786], ["O", "8f", 0.2313, 0.1442, 0.6945], ["Br", "4c", 0.25, 0.25, 0], ["Br", "4e", 0, 0.96, 0.25], ["Br", "8f", 0.078, 0.4608, 0.8477], ["Br", "8f", 0.1694, 0.1417, 0.4177]], "relaxed_in": "vdW-DF3-opt2", "starting_structure": "a measured one from the Crystallography Open Database", "before_relaxation": {"space_group": "C2/c", "cell": {"a": 16.197, "b": 8.928, "c": 21.278, "beta": 97.88}, "sites": [["Pb", "8f", 0.0327, 0.1523, 0.9465], ["Pb", "8f", 0.0384, 0.2387, 0.1143], ["Pb", "8f", 0.1122, 0.4602, 0.5144], ["Pb", "8f", 0.1144, 0.3654, 0.6833], ["Pb", "8f", 0.1393, 0.2347, 0.2827], ["Pb", "8f", 0.1901, 0.0647, 0.5756], ["Pb", "8f", 0.2295, 0.1655, 0.8533], ["B", "8f", 0.2165, 0.0036, 0.716], ["O", "8f", 0.0158, 0.3455, 0.0181], ["O", "8f", 0.066, 0.0442, 0.0491], ["O", "8f", 0.1024, 0.2611, 0.5892], ["O", "8f", 0.1428, 0.4212, 0.1253], ["O", "8f", 0.1899, 0.1037, 0.1706], ["O", "8f", 0.2286, 0.0388, 0.279], ["O", "8f", 0.2336, 0.1463, 0.6986], ["Br", "4c", 0.25, 0.25, 0], ["Br", "4e", 0, 0.9516, 0.25], ["Br", "8f", 0.0765, 0.4611, 0.8505], ["Br", "8f", 0.1693, 0.1418, 0.417]]}}, "measured": ["Measured at an unlisted temperature: a = 16.197 Å, b = 8.928 Å, c = 21.278 Å and β = 97.88° (Dong et al., Inorganic Chemistry, 2013; COD 4336254). The relaxed volume is 1.3% larger. In the measured cell, the relaxed fractional coordinates put every atom within 0.10 Å of its measured place."], "notes_on_the_results": {"notes": ["Relaxed Pb₇O₄(BO₃)Br₃: space group C2/c, 72 atoms in the primitive cell, 21.45 Å³ per atom, 7.80 g/cm³", "Neighbours: Pb1 has 4 O at 2.36 to 2.43 Å, 3 Br (1 at 3.56, 1 at 3.61 and 1 at 3.68 Å) and 6 Pb at 3.67 to 3.92 Å [1 more Br at 4.29 Å]. Pb2 has 4 O (3 at 2.26 to 2.36 and 1 at 2.87 Å), 3 Br (1 at 3.43, 1 at 3.45 and 1 at 3.92 Å) and 9 Pb at 3.67 to 3.99 Å [1 more Br at 4.48 Å]. Pb3 has 4 O (2 at 2.35, 1 at 2.41 and 1 at 2.55 Å) and 2 Br at 3.46 and 3.60 Å [2 more Br at 3.71 to 3.76 Å]. Pb4 has 4 O (2 at 2.23 to 2.36 and 2 at 2.71 to 2.73 Å, the nearest two 81° apart), 3 Br (1 at 3.23, 1 at 3.73 and 1 at 3.82 Å) and 1 Pb at 3.71 Å [1 more Br at 4.35 Å]. Pb5 has 3 O (1 at 2.32, 1 at 2.35 and 1 at 2.81 Å, the nearest two 80° apart) and 3 Br (1 at 2.98, 1 at 3.29 and 1 at 3.37 Å). Pb6 has 4 O (2 at 2.28 to 2.30 and 2 at 2.58 to 2.63 Å, the nearest two 79° apart) and 3 Br (1 at 3.43, 1 at 3.45 and 1 at 3.47 Å) [1 more Br at 4.01 Å]. Pb7 has 3 O (1 at 2.24, 1 at 2.43 and 1 at 2.51 Å) and 3 Br (1 at 3.16, 1 at 3.27 and 1 at 3.60 Å) [1 more O at 3.43 Å]. B has 3 O (2 at 1.38 and 1 at 1.39 Å). O1, O2 and O3 have 4 Pb at 2.23 to 2.43 Å. O4 has 4 Pb (1 at 2.24, 2 at 2.36 and 1 at 2.55 Å). O5 has 1 B at 1.38 Å and 4 Pb at 2.51 to 2.87 Å. O6 and O7 have 1 B at 1.38 to 1.39 Å and 3 Pb at 2.32 to 2.73 Å. Br1 has 8 Pb at 3.16 to 3.68 Å. Br2 has 6 Pb (2 at 3.37, 2 at 3.82 and 2 at 3.92 Å, the nearest two 86° apart). Br3 has 7 Pb at 3.23 to 3.73 Å. Br4 has 6 Pb at 2.98 to 3.56 Å. The shortest Pb–B distance is 2.93 Å.", "Formation energy: −1.402 eV per atom, from fcc Pb (space group Fm-3m), α-rhombohedral B (space group R-3m), O₂ molecules and solid Br₂ (space group Cmce).", "Magnetism: no moments survive from a start with parallel spins.", "Band gap (vdW-DF3-opt2): 1.76 eV, indirect, from a point near k = (0.13, 0.4, 0) to Γ. At their nearest, the two edges' k-points lie 0.28 Å⁻¹ apart. The least direct gap is 1.80 eV, at Γ. Spin–orbit coupling, which is left out, may narrow this gap. In our tests on 186 insulators with lead, pooled over methods from PBE and r²SCAN to hybrids and G₀W₀, it took 0.3 eV off the gap in the median, and up to 1.4. Here k is in the reciprocal axes of the conventional cell."]}, "run_times": {"this_calculation": ["The learned potential PET-MAD, first guess at the structure, which DFT may not use (72 atoms): 17 s on 4 vCPUs (AMD EPYC).", "VASP, vdW-DF3-opt2 single point (72 atoms, 4 k-points, spin-polarised, light settings): 18 min on 32 vCPUs (AMD EPYC).", "The learned potential PET-OMat, finite-difference Hessian to precondition DFT's relaxation, 2 runs (72 atoms): 18 to 32 s each on 4 vCPUs.", "VASP, vdW-DF3-opt2 relaxation, 2 runs (72 atoms): 84 min (4 k-points, 5 steps) and 1.9 h (16 k-points, 3 steps) on 32 vCPUs (AMD EPYC).", "VASP, vdW-DF3-opt2 single point with band energies (72 atoms, 9 k-points, bands at 46 k-points): 3.4 h on 32 vCPUs (Intel Xeon).", "Together these used 222 vCPU-hours."]}}